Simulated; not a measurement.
{"formula": "Cr3CN", "space_group": "Cmcm", "property": "magnetic moments under pressure", "method": {"name": "r²SCAN, from cells of slightly less and more volume with the shape and atoms relaxed, at 0 K", "program": "dft", "known_error": "In our tests of r²SCAN on three strongly magnetic metals, the net moment's fall with pressure was within 12% of the measured one in two of them, but three times too small in YFe₂, and in 29 crystals whose d ln m/d ln V was 1 or more, another meta-GGA found no magnetic order in half, and typically differed by a factor of two in the rest."}, "notes": ["r²SCAN can give V, Cr or Mn moments that are too large, or that the real metal lacks, and may then make it far too soft. In one test, on ten metals in which a third or more of the atoms were of those elements and had at least 1 μB, three bulk moduli were 24 to 43% below the measured ones, and the rest within 18%.", "The remaining notes are on the crystal's structure and ground state.", "A non-collinear magnetic order, of which none was calculated, may be lower.", "r²SCAN can give a metal moments that are too large, or that the real one lacks, and can choose the wrong order.", "r²SCAN puts the magnetic metals Cr, Fe and Co too low in energy beside many of their compounds, so this crystal's energy above the hull may be too high."], "caution": "The crystal's structure or ground state is in some doubt; see the notes after the results.", "structure": {"cell": {"a": 2.942, "b": 9.369, "c": 6.907}, "sites": [["Cr", "4c", 0, 0.0927, 0.25], ["Cr", "8f", 0, 0.3608, 0.0743], ["C", "4c", 0, 0.738, 0.25], ["N", "4a", 0, 0, 0]], "relaxed_in": "r²SCAN", "starting_structure": "a calculated one, made by putting other elements into a structure from the Materials Project or the Crystallography Open Database and relaxing it with the learned potential PET-OMat"}, "values": {"log_moment_slope_with_log_volume": 2.16, "hydrostatic_bulk_modulus_GPa": 180}, "ground_state": {"method": "r²SCAN", "program": "dft", "energy_above_hull_meV_per_atom": 123, "magnetic_order": "antiferromagnetic"}, "notes_on_the_results": {"notes": ["With 2% less and more volume (steps of 0.02 in ln V), and the shape and atoms relaxed, in the same magnetic order, the pressure changes by +3.71 and −3.48 GPa, which is a bulk modulus of 180 GPa. Each 1% of volume changes a by 0.31%, b by 0.34% and c by 0.35%.", "The integral of the spin density's size, which is 1.40 μB per atom, changes by −4.54% when squeezed and by +4.11% when stretched, so d ln m/d ln V is 2.16.", "The remaining notes are on the crystal's structure and ground state.", "In its magnetic order, a distortion strains the crystal by up to 1.4% and shifts atoms by up to 0.08 Å, which is averaged out in the structure that is given."]}, "run_times": {"this_property": ["r²SCAN relaxation in a fixed cell, 9 runs (20 atoms, 576 k-points, spin-polarised): from 65 s (2 steps) to 2.5 min (6 steps) on 16 vCPUs (AMD EPYC), summing to 15 min."]}}